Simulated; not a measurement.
{"formula": "MnTi(SO4)3", "space_group": "R3c", "property": "phonon spectrum", "method": {"name": "harmonic phonons by finite displacements in r²SCAN+U", "program": "The DFT code for the forces and phonopy 4.13 for the interpolation, with our own scripts for the force constants and sums", "known_error": "In our tests of r²SCAN on magnetic insulators, mostly with a U, the highest optical frequency at Γ, without any longitudinal shift, was typically 1% from the measured one and at worst 35% (17 crystals), and the entropy, which lacks the spins' part, up to 22% too low (4)."}, "notes": ["The force constants are from frozen waves at 4 distinct wavevectors, on a superlattice that is at least 16 Å across.", "The LO–TO splitting is from Born charges and ε∞ found by perturbation theory with PBEsol+U, on the crystal as relaxed in PBEsol+U, with a U of 3.9 eV on Mn, so the longitudinal modes and the highest frequency are less sure than the rest.", "The sums over the modes are given whether or not the crystal survives to each temperature, and leave out anharmonicity, thermal expansion and the spins' part.", "An instability between the calculated wavevectors could be missed, as could a weak one to a uniform strain.", "The Debye temperature is that of a Debye spectrum with the same mean frequency, and can lie far from the usual one, which rests on the sound waves.", "The dispersion's lines are in the reciprocal axes of the conventional cell, and run from Γ up to the wave that doubles the primitive cell. A point with * is interpolated, which is least sure for the lowest branches, and can make a real mode imaginary. At ζ = 0 the longitudinal modes have their shift for that direction. Only the lowest and the highest modes are listed, and … stands for the rest.", "Wavevectors q are in the reciprocal axes of the conventional cell.", "The remaining notes are on the crystal's structure and ground state.", "In our tests on oxides of divalent Mn or Ni, the gap in r²SCAN with a U was mostly too narrow, by up to 1.8 eV.", "r²SCAN+U can choose the wrong magnetic order, or give one to a crystal that really has none."], "structure": {"cell": {"a": 8.246, "c": 23.972}, "sites": [["Mn", "6a", 0, 0, 0.0097], ["Ti", "6a", 0, 0, 0.2057], ["S", "18b", 0.054, 0.3718, 0.2761], ["O", "18b", 0.039, 0.2352, 0.9616], ["O", "18b", 0.0778, 0.229, 0.5675], ["O", "18b", 0.0808, 0.2175, 0.2531], ["O", "18b", 0.1873, 0.446, 0.3249]], "relaxed_in": "r²SCAN+U (U = 1.7 eV on Mn and 1.4 eV on Ti)", "starting_structure": "a guess, made by putting other elements into another crystal's structure, and relaxing or resizing it with learned potentials"}, "values": {"has_imaginary_modes": false, "highest_frequency_cm-1": 1331, "optical_frequencies_at_gamma_cm-1": [71, 71, 92, 95, 96, 96, 116, 116, 124, 124, 125, 125, 126, 129, 141, 141, 155, 162, 165, 165, 171, 171, 191, 194, 194, 202, 204, 204, 217, 228, 230, 230, 240, 251, 254, 254, 271, 271, 285, 303, 303, 330, 334, 334, 354, 411, 411, 433, 433, 444, 448, 449, 449, 457, 457, 463, 471, 566, 566, 573, 573, 580, 586, 598, 598, 617, 623, 623, 624, 644, 646, 646, 661, 661, 663, 907, 907, 917, 926, 926, 998, 998, 1006, 1015, 1015, 1067, 1145, 1145, 1154, 1158, 1158, 1176, 1226, 1232, 1232, 1257, 1263, 1263, 1331], "frequencies_at_zone_boundary_cm-1": {"q = (0, 1/2, 1)": [47, 57, 69, 69, 77, 80, 88, 89, 92, 100, 103, 116, 117, 125, 128, 134, 140, 141, 146, 149, 152, 161, 167, 167, 180, 185, 192, 194, 204, 209, 214, 222, 229, 230, 232, 233, 247, 256, 256, 273, 288, 291, 298, 322, 331, 343, 351, 358, 418, 422, 423, 426, 433, 439, 452, 456, 458, 461, 466, 470, 568, 572, 572, 576, 582, 583, 598, 609, 612, 623, 624, 624, 643, 644, 647, 664, 664, 667, 908, 920, 921, 924, 980, 989, 1010, 1011, 1016, 1029, 1083, 1104, 1151, 1156, 1158, 1173, 1202, 1215, 1238, 1256, 1258, 1259, 1303, 1319], "q = (1/2, 0, 1/2)": [58, 58, 73, 73, 81, 81, 88, 88, 99, 99, 110, 110, 124, 124, 131, 131, 146, 146, 152, 152, 160, 160, 168, 168, 182, 182, 196, 196, 207, 207, 228, 228, 234, 234, 242, 242, 252, 252, 263, 263, 274, 274, 308, 308, 313, 313, 395, 395, 417, 417, 430, 430, 437, 437, 452, 452, 456, 456, 466, 466, 570, 570, 573, 573, 584, 584, 611, 611, 614, 614, 621, 621, 652, 652, 657, 657, 660, 660, 909, 909, 919, 919, 986, 986, 1007, 1007, 1027, 1027, 1099, 1099, 1150, 1150, 1170, 1170, 1209, 1209, 1243, 1243, 1255, 1255, 1316, 1316], "q = (0, 0, 3/2)": [72, 72, 72, 72, 85, 85, 96, 96, 96, 96, 117, 117, 123, 123, 123, 123, 153, 153, 153, 153, 157, 157, 165, 165, 183, 183, 183, 183, 210, 210, 237, 237, 237, 237, 237, 237, 258, 258, 258, 258, 268, 268, 307, 307, 307, 307, 414, 414, 421, 421, 421, 421, 452, 452, 452, 452, 452, 452, 470, 470, 570, 570, 570, 570, 584, 584, 612, 612, 612, 612, 620, 620, 656, 656, 656, 656, 656, 656, 916, 916, 916, 916, 1007, 1007, 1007, 1007, 1018, 1018, 1110, 1110, 1150, 1150, 1150, 1150, 1210, 1210, 1249, 1249, 1249, 1249, 1317, 1317]}, "dispersion_cm-1": {"(ζ, 0, 0)": {"ζ = 0": [0, 0, 0, 71, 71, 92, 95, 96, 96, 117, 117, 124, 125, 125, 125, 126, 129, 141, 142, "…", 1240, 1257, 1263, 1294, 1331], "ζ = 3/4*": [52, 64, 74, 74, 80, 81, 91, 91, 100, 105, 106, 119, 121, 124, 126, "…", 1247, 1252, 1260, 1309, 1321], "ζ = 3/2": [47, 57, 69, 69, 77, 80, 88, 89, 92, 100, 103, 116, 117, 125, 128, "…", 1256, 1258, 1259, 1303, 1319]}, "(ζ, ζ, 0)": {"ζ = 0": [0, 0, 0, 71, 71, 92, 95, 96, 96, 117, 117, 124, 125, 125, 125, 126, 129, 141, 142, "…", 1240, 1257, 1263, 1294, 1331], "ζ = 1/3*": [50, 56, 58, 67, 78, 82, 89, 96, 99, 103, 108, 111, 112, 126, 130, "…", 1250, 1252, 1259, 1313, 1314], "ζ = 1/2": [47, 57, 69, 69, 77, 80, 88, 89, 92, 100, 103, 116, 117, 125, 128, "…", 1256, 1258, 1259, 1303, 1319]}, "(0, 0, ζ)": {"ζ = 0": [0, 0, 0, 71, 71, 92, 96, 96, 96, 117, 117, 124, 124, 125, 125, 126, 129, 141, 141, 156, 162, 165, 165, 171, 171, "…", 1229, 1232, 1232, 1263, 1263, 1297, 1331], "ζ = 3/4*": [44, 44, 66, 75, 75, 93, 95, 95, 100, 104, 104, 116, 116, 121, 131, 136, 136, 147, 147, 156, 156, 158, 160, "…", 1224, 1238, 1238, 1259, 1259, 1304, 1328], "ζ = 3/2": [72, 72, 72, 72, 85, 85, 96, 96, 96, 96, 117, 117, 123, 123, 123, 123, 153, 153, 153, 153, 157, 157, 165, 165, 183, 183, 183, 183, 210, 210, 237, 237, 237, 237, 237, 237, 258, 258, 258, 258, 268, 268, 307, 307, 307, 307, "…", 1110, 1110, 1150, 1150, 1150, 1150, 1210, 1210, 1249, 1249, 1249, 1249, 1317, 1317]}}, "density_of_states": {"bin_width_cm-1": 100, "percent_of_modes": [9, 18, 15, 5, 12, 6, 12, 0, 0, 6, 5, 5, 6, 2]}, "mean_frequency_cm-1": 509, "mean_frequency_by_element_cm-1": {"Mn": 185, "Ti": 321, "S": 684, "O": 508}, "debye_temperature_of_the_mean_frequency_K": 976, "widest_gap_cm-1": 240, "branch_groups": [{"branches": 60, "range_cm-1": [0, 471], "kinetic_energy_percent": {"O": 72}}, {"branches": 6, "range_cm-1": [566, 586], "kinetic_energy_percent": {"O": 75, "S": 24}}, {"branches": 6, "range_cm-1": [598, 625], "kinetic_energy_percent": {"O": 63, "S": 33}}, {"branches": 6, "range_cm-1": [643, 667], "kinetic_energy_percent": {"O": 69, "S": 26}}, {"branches": 4, "range_cm-1": [907, 926], "kinetic_energy_percent": {"O": 58, "S": 40}}, {"branches": 6, "range_cm-1": [980, 1047], "kinetic_energy_percent": {"O": 85, "S": 15}}, {"branches": 12, "range_cm-1": [1067, 1263], "kinetic_energy_percent": {"O": 66, "S": 33}}, {"branches": 2, "range_cm-1": [1294, 1331], "kinetic_energy_percent": {"O": 57, "S": 43}}], "zero_point_energy_meV_per_atom": 94.6, "vibrational_free_energy_meV_per_atom": {"50 K": 94, "100 K": 93, "200 K": 84, "298 K": 70, "600 K": -6, "1000 K": -158}, "vibrational_entropy_J_per_K_mol_atoms": {"50 K": 1.4, "100 K": 4.8, "200 K": 11.6, "298 K": 17.2, "600 K": 30.4, "1000 K": 41.8}, "isochoric_heat_capacity_J_per_K_mol_atoms": {"50 K": 3.0, "100 K": 7.1, "200 K": 12.5, "298 K": 16.0, "600 K": 21.2, "1000 K": 23.4}, "isochoric_specific_heat_at_298_K_J_per_g_K": 0.694, "mean_on_site_force_constant_N_per_m": {"Mn": 142, "Ti": 370, "S": 1220, "O": 372}, "rms_displacement_along_one_axis_at_298_K_Å": {"Mn": 0.096, "Ti": 0.073, "S": 0.084, "O": 0.119}, "rms_displacement_along_one_axis_at_0_K_Å": {"Mn": 0.047, "Ti": 0.039, "S": 0.042, "O": 0.065}, "rms_displacement_by_axis_at_298_K_Å": {"Mn": {"c": 0.092, "perpendicular to c": 0.099}, "Ti": {"c": 0.066, "perpendicular to c": 0.076}, "S": {"c": 0.076, "perpendicular to c": 0.087}, "O": {"c": 0.116, "perpendicular to c": 0.121}}}, "ground_state": {"method": "r²SCAN+U", "program": "dft", "energy_above_hull_meV_per_atom": 0, "magnetic_order": "antiferromagnetic"}, "notes_on_the_results": {"notes": ["The optical frequencies at Γ are without the shift of the longitudinal modes, which takes none above the highest.", "The zone's boundary is listed only where a wave doubles the cell. The softest mode there has 56% of its kinetic energy on O, 17% on S, 16% on Mn and 11% on Ti. O moves furthest.", "The forces are those of its calculated antiferromagnetic order at 0 K."]}, "run_times": {"this_property": ["r²SCAN+U single point, 155 runs (spin-polarised): from 28 s (34 atoms, 4×4×4 k-mesh) to 4.1 min (68 atoms, 32 k-points) on 16 vCPUs, summing to 4.5 h.", "PBEsol+U single point (34 atoms, 25 k-points, spin-polarised): 22 s on 4 vCPUs (AMD EPYC).", "PBEsol+U single point (34 atoms, 108 k-points, spin-polarised): 31 s on 16 vCPUs (AMD EPYC).", "PBEsol+U relaxation (34 atoms, 25 k-points, spin-polarised, 7 steps): 19 s on 16 vCPUs (AMD EPYC).", "PBEsol+U single point with band energies, 2 runs (34 atoms, 108 k-points, spin-polarised): 53 s (bands at 41 k-points) and 62 s (bands at 45 k-points) on 16 vCPUs (AMD EPYC).", "PBEsol+U DFPT permittivity and Born charges with their ground state (34 atoms, 50 k-points, further k-points of its own for the field's response, spin-polarised): 1.8 min on 16 vCPUs (Intel Xeon).", "phonopy, phonon spectrum and thermal properties from given force constants (34 atoms): 7 s on 4 vCPUs (AMD EPYC).", "phonopy, phonon density of states from given force constants (34 atoms): 4 s on 4 vCPUs (AMD EPYC).", "phonopy, phonon dispersion from given force constants (34 atoms): 1 s on 4 vCPUs (AMD EPYC).", "Together these used 73 vCPU-hours."]}}